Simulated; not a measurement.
{"guest": "Ag", "face": "Ru(10-11)", "about": "Ag in place of Ru, from the face inwards. That bears on whether it gathers at the face of a growing film of Ru, or is buried in it. The face was cut from the crystal with a = 2.71, c = 4.28 Å.", "method": "Plane-wave PAW DFT in VASP 6.6.1, with its usual datasets at 450 eV. rev-vdW-DF2 made the structures, from the proposals of the learned potential PET-MAD. RPBE, BEEF-vdW and r²SCAN+rVV10 are single points on those, with all lengths scaled to each one's own lattice. The face is an ideal one, in a small cell with no other defect, and energies are electronic unless they say otherwise. The slab is Ru60, 10.5 Å thick with its lowest 20 atoms held, in a cell of 0.66 nm² by 24.1 Å. Its k-mesh is 3×3 for structures and 4×4 shifted for energies, which are extrapolated from a Gaussian smearing of 0.2 eV, and have a dipole correction. The slab's runs have no spin, and each state was tested for a magnet from one start in rev-vdW-DF2. Against rev-vdW-DF2's, lengths are +0.9% in RPBE, +0.8% in BEEF-vdW, -0.3% in r²SCAN+rVV10. The guest is counted from solid Ag, and the atom that it replaces from solid Ru.", "search": "One Ru atom was replaced in each of 4 of its planes. At each site, PET-MAD relaxed 32 starts up to 1.5 Å off the site, and DFT the lowest one or two that stayed within 2.4 Å of it and left the other atoms on theirs. Any structure in which whole planes of the film had slid was set aside, even if lower, since these values are for the unfaulted film. The guest may be lower between the atoms, on top of the face, or where a neighbour has filled the site, none of which is sought here, and nor is any barrier.", "known_errors": ["Our check against measurements, mostly quoted ones, had only lone atoms in pure metals, with no halogen and only two on a lattice site. It added the interstitials' zero-point energies. For the deepest H's energy against the enthalpy of solution in the bulk, in 14 cases (H), rev-vdW-DF2 was off by a mean 0.11 eV (24% of their mean size), and by 21% in the changes between them, which met our mark. The first figure is 42% in RPBE, 52% in BEEF-vdW and 23% in r²SCAN+rVV10. For the face's state against the deepest, beside the enthalpy of segregation, in 15 cases (C, S, Si and H), rev-vdW-DF2 was off by a mean 0.29 eV (23% of their mean size), and by 56% in the changes between them, which missed our mark. The first figure is 25% in RPBE, 25% in BEEF-vdW and 30% in r²SCAN+rVV10. Those on a lattice site were off by 0.70 eV (50%) and 0.75 eV (79%), against measurements that we had marked beforehand as weak.", "In random samples, the differences between a case's states and tops moved by a mean 0.01 eV (1% of their mean size) and at most 0.10 eV, in 174 cases, with two more k-points each way in rev-vdW-DF2. Lone atoms' formation energies then moved by a mean 0.01 eV (1% of their mean size) and at most 0.14 eV, in 171 cases. The Bader charges' grid wasn't tested.", "Our DFT code, a second code with its own datasets, differed on the energies between states and tops by a mean 0.02 eV (1% of their mean size) and at most 0.14 eV, in 122 cases, and in r²SCAN+rVV10 by a mean 0.02 eV (1% of their mean size) and at most 0.15 eV, in 122 cases. It didn't repeat the formation energies.", "On lattice sites, a larger slab moved those differences in rev-vdW-DF2 by a mean 0.11 eV (13% of their mean size) and at most 0.53 eV, in 18 cases, and the formation energies by a mean 0.09 eV (5% of their mean size) and at most 0.59 eV, in 20 cases.", "Between the atoms, a larger slab moved those differences in rev-vdW-DF2 by a mean 0.08 eV (4% of their mean size) and at most 0.37 eV, in 9 cases, and the formation energies by a mean 0.05 eV (4% of their mean size) and at most 0.20 eV, in 9 cases.", "With three times the starts, on the same potential, 1 of 119 states and 1 of 15 tops were new or over 0.05 eV lower."], "sites": [{"site_under_the_outermost_atoms_Å": 0.0, "the_guest_lies": "in the site", "formation_energy_eV": {"rev-vdW-DF2": -0.05, "RPBE": 0.0, "BEEF-vdW": 0.0, "r²SCAN+rVV10": -0.01, "range": "0.05 eV, of values near zero", "signs": "too near zero to tell"}, "energy_over_that_at_4.4_Å_eV": {"rev-vdW-DF2": -1.82, "RPBE": -1.83, "BEEF-vdW": -1.86, "r²SCAN+rVV10": -1.86, "range": "0.04 eV, 2% of their mean size", "signs": "agree"}, "in_rev-vdW-DF2": {"move_off_the_site_Å": 0.42, "height_over_the_clean_face's_outermost_atoms_Å": 0.4, "nearest_neighbours_Å": {"Ru": [2.72, 2.79, 2.79, 2.79, 2.79, 2.92, 2.92, 2.96]}, "bader_charge_e": -0.11, "largest_move_of_a_film_atom_Å": 0.1, "it_and_its_neighbours_Å": "Ag 0.00 0.00 0.40; Ru 1.54 2.14 -0.28; Ru -2.46 -1.11 -0.30; Ru -0.27 -2.69 -0.30; Ru -2.32 1.51 0.00; Ru 2.17 -1.72 0.00; Ru -0.51 1.61 -1.98; Ru 1.69 0.03 -1.98; Ru -0.73 -1.02 -2.28"}}, {"site_under_the_outermost_atoms_Å": 0.3, "the_guest_lies": "in the site", "formation_energy_eV": {"rev-vdW-DF2": 0.26, "RPBE": 0.31, "BEEF-vdW": 0.32, "r²SCAN+rVV10": 0.3, "range": "0.06 eV, 20% of their mean size", "signs": "agree"}, "energy_over_that_at_4.4_Å_eV": {"rev-vdW-DF2": -1.5, "RPBE": -1.52, "BEEF-vdW": -1.54, "r²SCAN+rVV10": -1.54, "range": "0.04 eV, 3% of their mean size", "signs": "agree"}, "in_rev-vdW-DF2": {"move_off_the_site_Å": 0.44, "height_over_the_clean_face's_outermost_atoms_Å": 0.13, "nearest_neighbours_Å": {"Ru": [2.67, 2.71, 2.71, 2.78, 2.78, 2.88, 2.88, 3.02, 3.02]}, "bader_charge_e": -0.12, "largest_move_of_a_film_atom_Å": 0.1, "it_and_its_neighbours_Å": "Ag 0.00 0.00 0.13; Ru -1.56 -2.16 -0.01; Ru 2.45 1.15 0.00; Ru 0.31 2.69 0.00; Ru 2.30 -1.50 -0.30; Ru -2.15 1.70 -0.30; Ru -1.94 -0.40 -1.96; Ru 0.24 -1.96 -1.96; Ru -0.39 1.76 -2.29; Ru 1.80 0.19 -2.29"}}, {"site_under_the_outermost_atoms_Å": 2.3, "the_guest_lies": "in the site", "formation_energy_eV": {"rev-vdW-DF2": 2.16, "RPBE": 2.23, "BEEF-vdW": 2.23, "r²SCAN+rVV10": 2.27, "range": "0.11 eV, 5% of their mean size", "signs": "agree"}, "energy_over_that_at_4.4_Å_eV": {"rev-vdW-DF2": 0.39, "RPBE": 0.4, "BEEF-vdW": 0.37, "r²SCAN+rVV10": 0.42, "range": "0.05 eV, 13% of their mean size", "signs": "agree"}, "in_rev-vdW-DF2": {"move_off_the_site_Å": 0.05, "height_over_the_clean_face's_outermost_atoms_Å": -2.32, "nearest_neighbours_Å": {"Ru": [2.68, 2.69, 2.69, 2.7, 2.7, 2.7, 2.72, 2.72, 2.74, 2.74, 2.75, 2.75]}, "bader_charge_e": -0.09, "largest_move_of_a_film_atom_Å": 0.1, "it_and_its_neighbours_Å": "Ag 0.00 0.00 -2.32; Ru 0.69 0.96 0.08; Ru -2.01 -0.44 -4.06; Ru 0.22 -2.04 -4.06; Ru 0.23 2.66 -1.91; Ru 2.45 1.06 -1.91; Ru -1.56 -2.17 -1.94; Ru -1.74 -0.08 -0.24; Ru 0.48 -1.68 -0.24; Ru -0.45 1.74 -4.39; Ru 1.79 0.13 -4.39; Ru 2.23 -1.60 -2.27; Ru -2.23 1.61 -2.27"}}, {"site_under_the_outermost_atoms_Å": 4.4, "the_guest_lies": "in the site", "formation_energy_eV": {"rev-vdW-DF2": 1.77, "RPBE": 1.83, "BEEF-vdW": 1.86, "r²SCAN+rVV10": 1.85, "range": "0.09 eV, 5% of their mean size", "signs": "agree"}, "in_rev-vdW-DF2": {"move_off_the_site_Å": 0.03, "height_over_the_clean_face's_outermost_atoms_Å": -4.34, "nearest_neighbours_Å": {"Ru": [2.7, 2.7, 2.7, 2.71, 2.71, 2.73, 2.75, 2.75, 2.75, 2.76, 2.77, 2.77]}, "bader_charge_e": -0.13, "largest_move_of_a_film_atom_Å": 0.11, "it_and_its_neighbours_Å": "Ag 0.00 0.00 -4.34; Ru 0.23 2.67 -4.00; Ru 2.46 1.06 -4.00; Ru -1.57 -2.18 -4.02; Ru -2.01 -0.45 -6.10; Ru 0.21 -2.05 -6.10; Ru 0.68 0.94 -1.87; Ru -2.23 1.61 -4.36; Ru 2.23 -1.60 -4.36; Ru 1.78 0.12 -6.45; Ru -0.45 1.73 -6.45; Ru -1.78 -0.13 -2.23; Ru 0.44 -1.73 -2.23"}}], "run_times": ["rev-vdW-DF2 single points on a crystal at several volumes in VASP, 2 runs (1 to 2 atoms): 347 to 370 s each on 16 vCPUs (AMD EPYC).", "RPBE single points on a crystal at several volumes in VASP, 2 runs (1 to 2 atoms): 27 to 45 s each on 16 vCPUs (AMD EPYC).", "BEEF-vdW single points on a crystal at several volumes in VASP, 2 runs (1 to 2 atoms): 384 to 414 s each on 16 vCPUs (AMD EPYC).", "r²SCAN+rVV10 single points on a crystal at several volumes in VASP, 2 runs (1 to 2 atoms): 118 to 132 s each on 16 vCPUs (AMD EPYC).", "a search with the learned potential PET-MAD, 5 runs (60 atoms): 32 to 84 s each on 16 vCPUs (AMD EPYC, Intel Xeon).", "rev-vdW-DF2 relaxation of a slab in VASP, with the learned potential PET-MAD choosing the steps, 6 runs (60 atoms): 1,198 to 1,456 s each on 16 vCPUs (AMD EPYC, Intel Xeon).", "rev-vdW-DF2 single point on a slab in VASP, with Bader's charges by critic2, 5 runs (60 atoms): 772 to 1,554 s each on 16 vCPUs (AMD EPYC, Intel Xeon).", "RPBE, BEEF-vdW and r²SCAN+rVV10 single points on a slab in VASP, 5 runs (60 atoms): 4,390 to 5,660 s each on 16 vCPUs (AMD EPYC, Intel Xeon).", "rev-vdW-DF2 test for spin in VASP, 5 runs (60 atoms): 2,128 to 3,987 s each on 16 vCPUs (AMD EPYC, Intel Xeon)."]}